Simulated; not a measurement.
{"formula": "Ti3NbAl2", "space_group": "P-3m1", "property": "a calculation that gave no result", "of": {"calculation": "magnetocrystalline anisotropy", "settings": {"functional": "r2SCAN", "self-consistent": false}}, "method": {"name": "magnetocrystalline anisotropy, for the crystal as relaxed in r²SCAN", "program": "dft"}, "caution": "The crystal's structure or ground state is in some doubt; see the notes after the results.", "structure": {"cell": {"a": 4.58, "c": 5.472}, "sites": [["Ti", "1a", 0, 0, 0], ["Ti", "2d", "1/3", "2/3", 0.2724], ["Nb", "1b", 0, 0, 0.5], ["Al", "2d", "1/3", "2/3", 0.7667]], "relaxed_in": "r²SCAN", "starting_structure": "a calculated one from the Materials Project"}, "ground_state": {"method": "r²SCAN", "program": "dft", "energy_above_hull_meV_per_atom": 1, "magnetic_order": "ferromagnetic", "kind_of_order_is_decided_in_this_method": false}, "notes_on_the_results": {"notes": ["The anisotropy is not settled, since the spins' response to spin–orbit coupling could not be solved.", "The remaining notes are on the crystal's structure and ground state.", "The magnetic order is undecided, since the lowest states are too close to rank with confidence. DFT often gives a metal weak moments that the real one lacks, so this one's may not be real."]}, "run_times": {"this_calculation": ["r²SCAN single point with force-theorem magnetic anisotropy, stopped by an error (6 atoms, 448 k-points, spin-polarised): 20 s on 16 vCPUs (AMD EPYC)."]}}